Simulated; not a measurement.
{"material": "amorphous La₂O₃", "defect": "V in place of La", "method": "These results are calculated by density functional theory, in the hybrid HSE06 unless a key names another functional. The film is modelled by 6 periodic cells, with no surface, which were chosen from 9 for a low energy and a wide gap. First the learned potential PET-MAD-S 1.6 quenched them from the melt at about 400 K/ps, with springs to keep hot anions from pairing. r²SCAN then aged each by keeping whichever of over 100 local disturbances lowered it, and r²SCAN+rVV10 relaxed it to zero stress. Plain r²SCAN then relaxed its atoms once more. Each site is a random La atom of a cell. The film only relaxes about the defect, and isn't melted or annealed with it, so an impurity that was there during growth may be bonded otherwise. Our plane-wave PAW DFT code relaxed each charge at fixed volume and spin, first in r²SCAN (500 eV) from distorted starts and from the neighbouring charges' structures, and then in HSE06 (450 eV) from the best of those, at Γ. Spin–orbit coupling and zero-point motion are left out. Charged cells have Kumagai and Oba's correction, and vertical levels that of Gake et al., both in our own code, with the film's dielectric constants from perturbation theory in r²SCAN, at Γ in one to three of its cells.", "known_error": "In our tests, mostly on vacancies, H and main-group guests in oxides and nitrides, a site's thermodynamic level in HSE06 moved by 0.05 eV in VASP at the same structures (root mean square), by 0.2 in a cell four times as large, and by 0.2 with 60% more starts, which moved a mean of six sites by 0.1. Most hardly moved, and a few by 1 eV or more. Those starts moved HSE06's vertical levels by 0.4 eV, and formation energies in both HSE06 and r²SCAN by 0.2, apart from two sites in Si₃N₄. Where we compared them, HSE06's gaps of such cells lay from about 1.5 eV under measured ones (SiO₂ and AlN) to about 1 over (Nb₂O₅), so whether a level near an edge is in a real film's gap isn't settled.", "check_against_measurements": "In HSE06, eleven vertical levels in amorphous oxides were 0.9 eV from measured absorption, photoemission and detrapping energies (root mean square), which misses our bar of 0.6, though an absorption also has the attraction that these leave out. The error in a change was 1.2 eV, against 2.1 for predicting none. HSE06's thermodynamic levels in two silicate glasses failed against redox potentials in melts: under 80% of pairs were in order, and changes were worse than predicting none. A melt compensates each charge and these cells don't, and the errors follow the defect's charge, by about 1 eV for each unit.", "definitions": "A level is the Fermi level at which two relaxed charges are equal in energy, whatever barrier lies between them. A vertical level keeps the atoms of its first charge, and has no attraction between electron and hole. Each method's edges are its own highest filled and lowest empty levels of the same cell with nothing added. They can be tail states, and they and the film's own traps can lie on the miscoordinated atoms that a fast quench leaves. U is the level at which a charge gains an electron less that at which it loses one. It is given only at sites where every carrier is on or beside the defect, and the spin on the V changes in both steps with no bond between anions made or broken, so its mean needn't be the difference of the mean levels. A carrier counts as spread if under about half of it lies in a sphere of 15 atoms' volume. So small a cell can't hold a shallow, hydrogen-like state. A state with no unpaired electron is spin-restricted. Each method has its own state of each charge, which is the lowest that it found, except that one with a spread carrier has to be 0.7 eV lower to count, and one with a carrier trapped elsewhere 0.5 eV. Charges that weren't tried can be lower, as the film itself can trap further carriers. A bond is any contact within 0.45 Å of the covalent radii's sum that no third atom bridges at over 80°. Formation energies have the Fermi level at the method's own valence edge, and exchange atoms with bcc V and double hcp La. They leave out what the glass itself gained, where undoing the defect shows a gain. If the V held all the change, its formal valence would be the charge plus 3. An atom's spin or share is that in its Voronoi cell.", "charges_tried": ["+2", "+1", "0", "−1"], "site": "4 of 6", "place_angstrom": [1.58, 0.22, 9.69], "bonds_of_the_La_that_was_there_in_r2scan": "O at 2.28, O at 2.37, O at 2.45, O at 2.46, O at 2.51, O at 2.85 Å", "the_host_cells_atoms_by_number_of_bonds_in_r2scan": {"La": {"5": 1, "6": 29, "7": 12}, "O": {"3": 2, "4": 48, "5": 13}}, "structure_before_relaxing_made_from_the_r2scan_host": {"lattice_angstrom": [[11.757, 0.444, 0.135], [0.454, 12.668, -0.64], [0.139, -0.635, 12.331]], "positions_angstrom": {"La1": [8.71, 5.43, 1.19], "La2": [9.55, 11.95, 7.87], "La3": [7.86, 2.36, 2.75], "La4": [1.95, 3.36, 6.98], "La5": [11.93, 8.4, 2.04], "La6": [4.25, 1.99, 0.21], "La7": [7.84, 1.66, 11.31], "La8": [10.74, 0.7, 5.07], "La9": [5.92, 7.7, 11.26], "La10": [7.96, 8.59, 8.49], "La11": [5.89, 8.88, 5.01], "La12": [4.77, 3.44, 4.09], "La13": [8.48, 4.96, 9.33], "La14": [11.64, 6.86, 7.69], "La15": [9.58, 9.23, 5.08], "La16": [0.75, 4.05, 10.49], "La17": [1.77, 1.39, 3.23], "La18": [6.97, 2.6, 7.31], "La19": [8.02, 5.66, 5.15], "La20": [7.64, 12.29, 4.85], "La21": [10.27, 7.35, 11.23], "La22": [2.16, 4.77, 1.53], "La23": [5.25, -0.96, 9.1], "La24": [11.74, 10.65, 10.45], "La25": [5.3, 6.48, 2.18], "La26": [1.14, 10.42, 6.13], "La27": [3.4, 10.69, 11.77], "La28": [4.45, 4.34, 10.56], "La29": [5.99, 12.09, 1.92], "La30": [3.02, 10.23, 2.89], "La31": [3.41, 8.79, 8.27], "La32": [8.03, 10.83, 11.3], "La33": [2.44, 7.03, 4.78], "La34": [10.4, 11.67, 1.53], "La35": [8.1, 8.89, 1.88], "La36": [10.56, 2.59, 7.92], "La37": [-0.41, 4.47, 4.18], "La38": [3.42, 0.09, 6.18], "La39": [2.16, 7.85, -0.99], "La40": [11.33, 1.46, 12.9], "La41": [5.42, 6.02, 7.64], "O42": [1.22, 5.28, 5.9], "O43": [2.26, 9.37, 10.19], "O44": [12.27, 3.6, 2.28], "O45": [11.42, 0.79, 2.72], "O46": [8.13, 8.54, 11.21], "O47": [9.83, 7.42, 1.35], "O48": [8.14, 11.16, 1.25], "O49": [3.04, 2.19, 5.17], "O50": [7.15, 7.37, 3.6], "O51": [9.23, 4.46, 3.45], "O52": [9.61, 6.99, 8.87], "O53": [2.68, 3.68, -0.59], "O54": [0.21, 11.49, 8.22], "O55": [11.57, 2.82, 5.55], "O56": [4.14, 5.89, 12.44], "O57": [7.67, 10.12, 3.98], "O58": [8.8, 4.18, 7.06], "O59": [11.78, 2.26, 10.63], "O60": [3.45, 11.12, 7.32], "O61": [9.78, 4.99, 11.3], "O62": [6.14, 4.03, 8.84], "O63": [3.19, -0.22, 2.12], "O64": [0.87, 6.11, 3.08], "O65": [4.05, 6.95, 9.64], "O66": [11.14, 9.86, 0.01], "O67": [1.39, 9.01, 4.0], "O68": [4.2, 7.62, 6.37], "O69": [7.09, 7.39, 6.56], "O70": [13.69, 14.31, 7.12], "O71": [5.5, 10.52, 0.1], "O72": [5.76, 9.51, 9.17], "O73": [6.49, 4.34, 2.66], "O74": [6.12, 1.35, 4.09], "O75": [7.22, -0.28, 10.12], "O76": [0.99, 5.61, 12.44], "O77": [6.4, 1.03, 0.96], "O78": [5.87, 2.76, 11.55], "O79": [8.88, 1.02, 6.71], "O80": [3.78, -0.25, 10.81], "O81": [12.29, 7.08, 9.96], "O82": [5.61, 0.5, 7.2], "O83": [6.84, 6.63, 9.42], "O84": [1.34, 8.31, 6.98], "O85": [6.98, 7.05, 0.62], "O86": [3.42, 2.74, 2.22], "O87": [8.81, 0.43, 3.86], "O88": [9.71, -0.54, 12.38], "O89": [10.12, 6.95, 5.48], "O90": [10.69, 11.2, 5.74], "O91": [6.01, 4.39, 5.95], "O92": [0.95, -0.69, 11.87], "O93": [3.63, 5.39, 3.43], "O94": [8.66, 2.35, 9.26], "O95": [4.29, 8.31, 3.43], "O96": [7.96, 10.53, 6.83], "O97": [9.0, 3.03, 0.78], "O98": [5.02, 11.23, 4.12], "O99": [2.27, 9.46, 0.83], "O100": [10.22, 9.7, 2.94], "O101": [9.67, 10.15, 9.38], "O102": [11.62, 4.51, 8.41], "O103": [2.73, 4.11, 9.02], "O104": [1.92, 11.98, 4.32], "V105": [1.58, 0.22, 9.69]}}, "gap_in_hse06_ev": 4.81, "gap_in_r2scan_ev": 3.78, "levels": [{"charges": "+2/+1", "above_valence_edge_in_hse06_ev": 2.56, "below_conduction_edge_in_hse06_ev": 2.25, "above_valence_edge_in_r2scan_ev": 2.16}, {"charges": "+1/0", "above_valence_edge_in_hse06_ev": 3.31, "below_conduction_edge_in_hse06_ev": 1.51, "above_valence_edge_in_r2scan_ev": 2.74}, {"charges": "0/−1", "above_valence_edge_in_hse06_ev": 3.89, "below_conduction_edge_in_hse06_ev": 0.93, "above_valence_edge_in_r2scan_ev": 3.16}], "vertical_levels": [{"from_charge": "+2", "to_charge": "+1", "above_valence_edge_in_hse06_ev": 3.97, "below_conduction_edge_in_hse06_ev": 0.84}, {"from_charge": "+1", "to_charge": "+2", "above_valence_edge_in_hse06_ev": 1.19, "below_conduction_edge_in_hse06_ev": 3.62}, {"from_charge": "+1", "to_charge": "0", "above_valence_edge_in_hse06_ev": 4.59, "below_conduction_edge_in_hse06_ev": 0.22}, {"from_charge": "0", "to_charge": "+1", "above_valence_edge_in_hse06_ev": 1.95, "below_conduction_edge_in_hse06_ev": 2.86}, {"from_charge": "−1", "to_charge": "0", "above_valence_edge_in_hse06_ev": 2.32, "below_conduction_edge_in_hse06_ev": 2.49}], "u_by_charge_in_hse06_ev": {"+1": 0.75, "0": 0.58}, "gained_by_the_glass_itself_in_r2scan_ev": 0.09, "states_in_hse06": [{"charge": "+2", "unpaired_electrons": 0, "lowest_of_the_charges_tried_at_fermi_levels": "below 2.56 eV", "formation_energy_in_r2scan_ev": -1.81, "correction_included_in_hse06_ev": -0.01, "bonds_of_the_added_V": "O at 1.69, O at 1.70, O at 1.73, O at 1.73 Å", "unpaired_electrons_tried_in_either_method": [0], "starts": {"HSE06": 1, "r²SCAN": 11}, "largest_force_ev_per_angstrom": 0.019, "relaxed_positions_of_atoms_that_moved_over_0.15_angstrom": {"La4": [1.85, 3.33, 7.1], "La9": [5.93, 7.56, 11.23], "La26": [1.21, 10.31, 6.03], "La29": [5.87, 12.3, 2.01], "La32": [7.24, 10.8, 11.37], "La34": [10.21, 11.69, 1.36], "La36": [10.29, 2.71, 7.76], "O45": [11.44, 0.72, 2.59], "O46": [8.15, 8.71, 11.02], "O48": [7.9, 11.18, 1.24], "O49": [3.01, 2.15, 5.32], "O54": [0.29, 11.96, 8.2], "O55": [11.59, 2.67, 5.7], "O57": [7.75, 10.06, 4.13], "O59": [11.63, 2.17, 10.29], "O60": [3.8, 10.78, 7.01], "O70": [14.2, 14.08, 8.03], "O71": [5.3, 10.29, 0.14], "O75": [7.39, -0.45, 10.17], "O78": [5.81, 2.67, 11.45], "O80": [4.56, -0.65, 11.29], "O88": [10.15, -0.44, 12.29], "O92": [1.33, -0.31, 11.15], "O94": [8.5, 2.37, 9.26], "O96": [7.83, 10.69, 6.92], "O101": [10.23, 9.94, 8.76], "O103": [2.6, 4.19, 9.05], "V105": [0.86, 0.43, 9.66]}}, {"charge": "+1", "unpaired_electrons": 1, "carriers": "on or beside the defect", "lowest_of_the_charges_tried_at_fermi_levels": "above 2.56 eV and below 3.31 eV", "formation_energy_in_r2scan_ev": 0.35, "correction_included_in_hse06_ev": -0.08, "bonds_of_the_added_V": "O at 1.75, O at 1.79, O at 1.82, O at 1.83 Å", "atoms_with_most_spin": [{"atom": "V105", "spin": 0.92}], "other_minima": [{"uncorrected_energy_over_this_in_hse06_ev": 0.27, "unpaired_electrons": 1}], "unpaired_electrons_tried_in_either_method": [1], "starts": {"HSE06": 3, "r²SCAN": 14}, "largest_force_ev_per_angstrom": 0.029, "relaxed_positions_of_atoms_that_moved_over_0.15_angstrom": {"La4": [1.87, 3.31, 7.1], "La29": [5.86, 12.28, 2.02], "La32": [7.25, 10.81, 11.38], "La34": [10.21, 11.68, 1.34], "La36": [10.35, 2.66, 7.82], "O45": [11.45, 0.69, 2.57], "O46": [8.15, 8.71, 11.03], "O48": [7.89, 11.17, 1.25], "O54": [0.26, 11.85, 8.18], "O55": [11.57, 2.68, 5.67], "O57": [7.74, 10.05, 4.12], "O59": [11.64, 2.2, 10.39], "O60": [3.79, 10.79, 7.04], "O70": [14.07, 14.14, 7.79], "O71": [5.29, 10.31, 0.11], "O75": [7.39, -0.46, 10.16], "O80": [4.54, -0.63, 11.26], "O88": [10.05, -0.44, 12.28], "O92": [1.2, -0.39, 11.23], "O96": [7.82, 10.68, 6.91], "O99": [2.16, 9.35, 0.9], "O101": [10.2, 9.91, 8.77], "V105": [0.89, 0.42, 9.63]}}, {"charge": "0", "unpaired_electrons": 2, "carriers": "on or beside the defect", "lowest_of_the_charges_tried_at_fermi_levels": "above 3.31 eV and below 3.89 eV", "formation_energy_in_r2scan_ev": 3.09, "bonds_of_the_added_V": "O at 1.87, O at 1.89, O at 1.91, O at 2.00 Å", "atoms_with_most_spin": [{"atom": "V105", "spin": 1.8}], "other_minima": [{"uncorrected_energy_over_this_in_hse06_ev": 0.06, "unpaired_electrons": 2}], "unpaired_electrons_tried_in_either_method": [0, 2], "starts": {"HSE06": 2, "r²SCAN": 20}, "largest_force_ev_per_angstrom": 0.032, "relaxed_positions_of_atoms_that_moved_over_0.15_angstrom": {"La4": [1.88, 3.28, 7.11], "La23": [5.35, -1.04, 9.01], "La24": [11.79, 10.69, 10.31], "La29": [5.85, 12.26, 2.03], "La32": [7.25, 10.81, 11.38], "La34": [10.22, 11.69, 1.34], "La36": [10.38, 2.64, 7.85], "O45": [11.45, 0.67, 2.6], "O46": [8.14, 8.71, 11.04], "O48": [7.89, 11.17, 1.25], "O54": [0.24, 11.8, 8.14], "O55": [11.56, 2.68, 5.67], "O57": [7.73, 10.06, 4.11], "O59": [11.66, 2.24, 10.46], "O60": [3.83, 10.76, 7.04], "O66": [11.14, 9.96, -0.11], "O70": [14.14, 14.14, 7.62], "O71": [5.3, 10.32, 0.11], "O75": [7.39, -0.47, 10.15], "O80": [4.53, -0.62, 11.24], "O88": [9.99, -0.42, 12.26], "O92": [1.16, -0.45, 11.38], "O96": [7.82, 10.66, 6.9], "O99": [2.16, 9.34, 0.91], "O101": [10.18, 9.9, 8.79], "V105": [0.95, 0.41, 9.59]}}, {"charge": "−1", "unpaired_electrons": 3, "carriers": "on or beside the defect", "lowest_of_the_charges_tried_at_fermi_levels": "above 3.89 eV", "formation_energy_in_r2scan_ev": 6.25, "correction_included_in_hse06_ev": 0.19, "bonds_of_the_added_V": "O at 2.03, O at 2.14, O at 2.15, O at 2.17, O at 2.27 Å", "atoms_with_most_spin": [{"atom": "V105", "spin": 2.63}], "other_minima": [{"uncorrected_energy_over_this_in_hse06_ev": 0.17, "unpaired_electrons": 3}, {"uncorrected_energy_over_this_in_hse06_ev": 0.42, "unpaired_electrons": 3, "carriers": "some trapped elsewhere in the film"}], "unpaired_electrons_tried_in_either_method": [1, 3], "starts": {"HSE06": 3, "r²SCAN": 20}, "largest_force_ev_per_angstrom": 0.036, "relaxed_positions_of_atoms_that_moved_over_0.15_angstrom": {"La3": [8.06, 2.54, 2.83], "La4": [2.22, 3.31, 7.09], "La5": [11.81, 8.24, 2.31], "La6": [3.85, 1.97, -0.05], "La7": [7.69, 2.09, 10.98], "La11": [5.71, 9.14, 5.21], "La13": [8.75, 5.06, 9.15], "La14": [11.91, 6.83, 7.93], "La15": [9.33, 9.13, 5.13], "La16": [0.51, 4.08, 10.79], "La18": [7.18, 2.63, 7.35], "La19": [7.89, 5.76, 5.01], "La20": [7.54, 12.4, 4.69], "La21": [10.26, 7.52, 11.3], "La24": [11.86, 10.82, 10.39], "La26": [1.06, 10.27, 6.12], "La27": [3.65, 10.81, 11.54], "La28": [4.54, 4.42, 10.65], "La29": [5.77, 12.06, 1.8], "La31": [3.55, 8.74, 8.37], "La32": [8.08, 11.0, 11.21], "La33": [2.55, 6.92, 4.86], "La35": [7.98, 9.01, 1.87], "La36": [11.17, 2.16, 8.35], "La37": [-0.44, 4.47, 4.47], "La39": [2.17, 7.87, -0.72], "La41": [5.42, 5.78, 7.7], "O42": [1.32, 5.23, 6.07], "O43": [2.35, 9.32, 10.34], "O44": [12.32, 3.45, 2.03], "O46": [8.14, 8.66, 11.31], "O47": [9.71, 7.54, 1.28], "O48": [8.01, 11.34, 1.19], "O50": [7.17, 7.46, 3.46], "O52": [9.8, 7.18, 8.86], "O53": [2.58, 3.95, -0.76], "O54": [0.19, 11.89, 8.19], "O55": [11.62, 2.69, 5.66], "O57": [7.54, 10.18, 4.05], "O58": [8.57, 4.49, 6.96], "O60": [4.19, 10.56, 6.87], "O62": [6.65, 3.78, 9.33], "O63": [2.91, -0.38, 2.06], "O64": [0.91, 5.93, 3.26], "O65": [4.17, 6.95, 9.8], "O66": [11.13, 10.0, -0.15], "O67": [1.38, 8.88, 4.23], "O68": [4.32, 7.43, 6.54], "O69": [7.4, 7.79, 6.34], "O70": [14.08, 14.26, 7.46], "O71": [5.03, 9.96, 0.52], "O72": [5.86, 9.7, 9.51], "O73": [6.59, 4.48, 2.85], "O74": [6.16, 1.36, 3.7], "O75": [7.28, 0.02, 10.04], "O76": [0.92, 5.64, 12.67], "O77": [5.35, 0.14, 0.26], "O78": [5.63, 2.69, 11.76], "O80": [3.45, -0.17, 10.36], "O81": [12.43, 6.86, 10.15], "O82": [5.62, 0.62, 7.05], "O83": [6.97, 6.66, 9.26], "O84": [1.44, 8.32, 7.28], "O89": [10.11, 6.88, 5.21], "O90": [10.63, 11.01, 5.85], "O92": [1.08, -0.62, 11.81], "O94": [9.02, 2.4, 9.13], "O95": [4.23, 8.3, 3.62], "O96": [7.74, 10.69, 6.98], "O97": [8.81, 3.04, 0.68], "O98": [4.92, 11.35, 3.99], "O99": [1.81, 9.05, 1.25], "O100": [10.06, 9.71, 2.96], "O102": [11.89, 4.39, 8.59], "O103": [3.75, 4.31, 8.41], "O104": [1.83, 11.86, 4.46], "V105": [1.52, 0.2, 9.85]}}]}